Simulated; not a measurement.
{"formula": "AmTaN3", "space_group": "Pnma", "property": "relaxed structure and formation energy", "method": {"name": "r²SCAN", "program": "dft", "known_error": "On compounds of Pa to Cm in our tests, with or without rVV10, it missed over 50 measured formation enthalpies by 0.07 to 0.08 eV per atom and 147 volumes by 2.2% on average."}, "notes": ["DFT took every step of the relaxation. No distortion of lower symmetry was looked for, except any that an order of spins or orbitals brings, so the crystal may be unstable against one.", "The values with spin–orbit coupling rest on a further run, with no atom moved and the spins started along c. All the others leave it out. With Pa to Cm we haven't tested the coupling's effect on the formation energy against measurement, and it can differ much between functionals and between programs.", "The hull is built from a list of measured and predicted phases of these elements, in the same method. Most of those were relaxed by a learned potential and then loosely by DFT, which in a few left the potential's cell as it was.", "In our tests the cohesive energies of 22 transition metals missed by 0.4 eV per atom on average, and a compound carries its elements' errors in proportion.", "In our tests the cohesive energies of Th to Cm missed by up to 1 eV per atom.", "The density takes Am's mass number as 243.", "The states at the Fermi level are averaged over about 0.1 eV.", "A label such as N1 counts that element's sites, in the structure's order.", "The formation energy is relative to distorted double hcp Am (antiferromagnetic in r²SCAN, unlike the real metal), bcc Ta and N₂ molecules.", "Our list of phases has no other structure of this formula, so none was compared.", "Nearly all the compounds of Am from which the hull is built are copies of like elements' compounds, so a missing competing phase is likelier than usual.", "A partly filled 5f shell has several states in r²SCAN, and a calculation can end in one that is up to 0.1 eV per atom above the lowest, with another gap and another ranking of the magnetic orders. In our tests, r²SCAN's volumes for metals with moments on americium ran from 4 to 15% too large. In our tests against measurement, r²SCAN bound trivalent americium too weakly, by about 0.8 eV for each Am atom, and tetravalent by 0.4. So it can make americium divalent where it really isn't.", "The moments on americium are the spins alone, without the orbital moment. In trivalent americium, the usual kind, the orbital moment cancels the spin, so americium may really have no moment.", "Americium has no stable isotope, so this crystal is radioactive.", "DFT can miss strong correlation in the 5f bands of americium, so the real states at the Fermi level may be quite different.", "r²SCAN can give a metal moments that are too large, or that the real one lacks, and can choose the wrong order."], "structure": {"cell": {"a": 5.676, "b": 7.941, "c": 5.58}, "sites": [["Am", "4c", 0.0418, 0.25, 0.5016], ["Ta", "4a", 0, 0, 0], ["N", "4c", 0.4707, 0.25, 0.5842], ["N", "8d", 0.1836, 0.5392, 0.6825]], "relaxed_in": "r²SCAN", "before_relaxation": {"source": "a guess, made by putting other elements into another crystal's structure, with its cell estimated from like compounds, by learned potentials and a fit to DFT's volumes", "space_group": "Pnma", "cell": {"a": 5.739, "b": 7.893, "c": 5.525}, "sites": [["Am", "4c", 0.0489, 0.25, 0.4938], ["Ta", "4a", 0, 0, 0], ["N", "4c", 0.4672, 0.25, 0.6015], ["N", "8d", 0.1876, 0.55, 0.6868]]}}, "values": {"formation_energy_eV_per_atom": -1.173, "energy_above_hull_meV_per_atom": 88, "cohesive_energy_eV_per_atom": 6.1, "band_gap_eV": 0.0, "states_at_fermi_level_per_eV_per_atom": 0.47, "unenhanced_sommerfeld_coefficient_mJ_per_K2_per_mol_of_atoms": 1.12, "density_g_per_cm3": 12.31, "volume_Å3_per_atom": 12.58, "magnetic_order": "ferromagnetic", "kind_of_order_is_decided_in_this_method": true, "net_moment_μB_per_formula_unit": 5.0, "formation_energy_with_spin_orbit_eV_per_atom": -1.229, "band_gap_with_spin_orbit_eV": 0.0, "states_at_fermi_level_with_spin_orbit_per_eV_per_atom": 0.49, "dimensions_of_bonding": 3, "is_polar": false, "nearest_neighbours_Å": {"Ta–N": 2.05, "Am–N": 2.34}, "neighbours": {"Am": "8 N at 2.34 to 2.90 Å and 6 Ta (2 at 3.27, 2 at 3.43 and 2 at 3.44 Å) [2 more N at 3.27 to 3.29 Å]", "Ta": "6 N (2 at 2.05, 2 at 2.08 and 2 at 2.09 Å) and 6 Am (2 at 3.27, 2 at 3.43 and 2 at 3.44 Å) [TaN₆ octahedron]", "N1": "2 Ta at 2.05 Å (152° apart) and 2 Am at 2.35 and 2.48 Å", "N2": "2 Ta at 2.08 and 2.09 Å (146° apart) and 3 Am (1 at 2.34, 1 at 2.63 and 1 at 2.90 Å)"}, "shortest_distances_of_other_pairs_Å": {"Am–Am": 3.97, "Ta–Ta": 3.97}, "lowest_mixture_of_other_formulas": [{"formula": "Am3Ta2N6", "space_group": "I4/mmm", "share_of_atoms": 0.55, "formation_energy_eV_per_atom": -1.406, "structure_is_by_analogy": true}, {"formula": "AmTa2N4", "space_group": "Cmcm", "share_of_atoms": 0.35, "formation_energy_eV_per_atom": -1.389, "structure_is_by_analogy": true}, {"formula": "N2", "space_group": "Pa-3", "share_of_atoms": 0.1, "formation_energy_eV_per_atom": -0.016, "structure_is_from": "the Materials Project"}], "energy_above_that_mixture_meV_per_atom": 88}, "notes_on_the_results": {"notes": ["Through its 8 N, Am shares faces with 2 Ta, edges with 4 Am and 4 Ta, and corners with 6 Am and 2 Ta. Through its 6 N, Ta shares faces with 2 Am, edges with 4 Am, and corners with 2 Am and 6 Ta (Ta–N–Ta 146 to 152°).", "The relaxed crystal is itself among the listed phases, one built by analogy with a form of ThTaN₃."]}, "run_times": {"relaxation_and_ground_state": ["r²SCAN single point (20 atoms, 36 k-points, spin-polarised): 72 s on 4 vCPUs (Intel Xeon).", "r²SCAN single point, 23 runs (spin-polarised): from 21 s (20 atoms, 210 k-points, light settings) to 8.6 min (80 atoms, 100 k-points) on 16 vCPUs, summing to 42 min.", "r²SCAN relaxation, 4 runs (spin-polarised): from 4.3 min (20 atoms, 150 k-points, 9 steps) to 30 min (80 atoms, 48 k-points, 10 steps) on 16 vCPUs (Intel Xeon), summing to 69 min.", "r²SCAN single point with band energies, 2 runs (20 atoms, 350 k-points, spin-polarised): 64 s (bands at 15 k-points) and 2.1 min (bands at 180 k-points) on 16 vCPUs (Intel Xeon).", "r²SCAN single point with density of states (20 atoms, 90 k-points, 720-point k-mesh for the density of states, spin-polarised): 64 s on 16 vCPUs (Intel Xeon).", "r²SCAN+SOC single point with density of states (20 atoms, 90 k-points, 720-point k-mesh for the density of states): 8.4 min on 16 vCPUs (Intel Xeon).", "Together these used 33 vCPU-hours."]}}